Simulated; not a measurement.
{"formula": "La8AuAl2", "space_group": "C2/m", "property": "electric field gradients and quadrupole couplings", "method": {"name": "r²SCAN", "program": "dft", "known_error": "These runs use's own PAW data, which differ from the ground state's."}, "notes": ["The gradients are for atoms at rest. Vzz is the tensor's principal value of largest size. A coupling is the size of eQVzz/h, for the isotope's tabulated quadrupole moment Q (Stone, IAEA, INDC(NDS)-0833, 2021). A site's number counts its element's sites in the structure's order.", "Spin–orbit coupling is left out, which can move the gradients at and beside Au. In our tests it moved some heavy elements' by next to nothing, and Bi's in Bi₂Se₃ by over half."], "caution": "Some of these results are doubtful; see the notes after them.", "values": {"sites": {"La1": {"Vzz_1e21_V_per_m2": 3.76, "asymmetry": 0.51, "isotope": "139La", "quadrupole_coupling_size_MHz": 18.7, "highest_NQR_line_MHz": 3.9}, "La2": {"Vzz_1e21_V_per_m2": 11.9, "asymmetry": 0.89, "isotope": "139La", "quadrupole_coupling_size_MHz": 59.4, "highest_NQR_line_MHz": 11.7}, "La3": {"Vzz_1e21_V_per_m2": -2.77, "asymmetry": 0.47, "isotope": "139La", "quadrupole_coupling_size_MHz": 13.8, "highest_NQR_line_MHz": 2.89}, "La4": {"Vzz_1e21_V_per_m2": 8.77, "asymmetry": 0.53, "isotope": "139La", "quadrupole_coupling_size_MHz": 43.7, "highest_NQR_line_MHz": 9.09}, "Au": {"Vzz_1e21_V_per_m2": -6.0, "asymmetry": 0.6, "Vzz_axis": "at 82° to its shortest bond (to La)", "isotope": "197Au", "quadrupole_coupling_size_MHz": 79.4, "highest_NQR_line_MHz": 42.1}, "Al": {"Vzz_1e21_V_per_m2": -1.18, "asymmetry": 0.5, "isotope": "27Al", "quadrupole_coupling_size_MHz": 4.17, "highest_NQR_line_MHz": 1.2}}}, "structure": {"cell": {"a": 19.371, "b": 5.355, "c": 6.956, "beta": 104.82}, "sites": [["La", "4i", 0.0944, 0, 0.4532], ["La", "4i", 0.1587, 0, 0.9581], ["La", "4i", 0.289, 0, 0.7262], ["La", "4i", 0.4851, 0, 0.2207], ["Au", "2a", 0, 0, 0], ["Al", "4i", 0.3196, 0, 0.282]], "relaxed_in": "r²SCAN", "starting_structure": "a calculated one from the Alexandria database"}, "ground_state": {"method": "r²SCAN", "program": "dft", "energy_above_hull_meV_per_atom": 34, "magnetic_order": "none"}, "notes_on_the_results": {"notes": ["By Löwdin's projections in the DFT code, Au's d orbitals hold 9.53 electrons, and dxy + dx²−y² − (dxz + dyz)/2 − dz² is 0.00, with z along the axis of Vzz. These counts move charge from anions to cations, so they compare only between sites with like neighbours, and to about 0.03 electron. A positive imbalance makes Vzz more positive, but uneven p orbitals, which aren't counted, often outweigh it.", "The gradient at Au is less sure than the known error says. Those of linear gold(I) were 11 to 38% too small, and those of square-planar gold(III) up to 1.9 mm/s off, most of all where the measured one is near zero.", "At La1, La2, La3, La4 and Al, a coarser mesh of k-points may change the gradient by up to a quarter, or by 0.04 × 10²¹ V/m² where it is small.", "Where the asymmetry is near 1, Vzz's sign and axis say little."]}, "run_times": {"this_property": ["r²SCAN single point with electric field gradients (11 atoms, 576 k-points): 2.7 min on 4 vCPUs (Intel Xeon).", "r²SCAN single point with electric field gradients on a coarser k-mesh as a check (11 atoms, 280 k-points): 2.0 min on 4 vCPUs (Intel Xeon).", "r²SCAN single point (11 atoms, 280 k-points): 21 s on 16 vCPUs (AMD EPYC).", "Together these used 24 vCPU-minutes."]}}